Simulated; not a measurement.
{"formula": "Nb2Ir2GaSb", "space_group": "I-42d", "property": "relaxed structure and formation energy", "method": {"name": "r²SCAN", "program": "dft", "known_error": "On alloys and other crystals with few anions or none in our tests, it missed measured formation enthalpies by 0.05 eV per atom and volumes by 1.5% on average. Its competing phases and elements may have used one too. Put on one zero, their energies agreed within 0.13 meV per atom in nine of ten, but about one magnetic run in fifty ended in another state."}, "notes": ["A learned potential took the relaxation's first steps, and DFT finished it. No distortion of lower symmetry was looked for, except any that an order of spins or orbitals brings, so the crystal may be unstable against one.", "The values with spin–orbit coupling rest on a further run, with no atom moved. All the others leave it out.", "The hull is built from a list of measured and predicted phases of these elements, in the same method. Most of those were relaxed by a learned potential and then loosely by DFT, which in a few left the potential's cell as it was.", "In our tests the cohesive energies of 22 transition metals missed by 0.4 eV per atom on average, and a compound carries its elements' errors in proportion.", "Our list of phases has no other structure of this formula, so none was compared.", "In an intermetallic compound, boride, carbide or silicide of a transition metal, the gap in r²SCAN can be too wide as well as too narrow."], "caution": "Some of these results are doubtful; see the notes after them.", "values": {"formation_energy_eV_per_atom": -0.684, "energy_above_hull_meV_per_atom": 0, "cohesive_energy_eV_per_atom": 6.1, "band_gap_eV": 0.55, "gap_is_direct": true, "least_direct_gap_eV": 0.55, "density_g_per_cm3": 11.12, "volume_Å3_per_atom": 18.96, "magnetic_order": "none", "formation_energy_with_spin_orbit_eV_per_atom": -0.678, "band_gap_with_spin_orbit_eV": 0.53, "least_direct_gap_with_spin_orbit_eV": 0.53, "dimensions_of_bonding": 3, "is_polar": false, "nearest_neighbours_Å": {"Nb–Ir": 2.59, "Ir–Ga": 2.63, "Ir–Sb": 2.66}, "neighbours": {"Nb": "4 Ir (2 at 2.59 and 2 at 2.70 Å), 3 Ga (1 at 2.98 and 2 at 3.05 Å) and 3 Sb (2 at 3.05 and 1 at 3.12 Å)", "Ir": "4 Nb (2 at 2.59 and 2 at 2.70 Å), 2 Ga at 2.63 Å and 2 Sb at 2.66 Å", "Ga": "4 Ir at 2.63 Å and 6 Nb (2 at 2.98 and 4 at 3.05 Å)", "Sb": "4 Ir at 2.66 Å and 6 Nb (4 at 3.05 and 2 at 3.12 Å)"}, "lowest_mixture_of_other_formulas": [{"formula": "NbIrGa", "space_group": "P-62m", "share_of_atoms": 0.482, "formation_energy_eV_per_atom": -0.635, "structure_is_from": "OQMD"}, {"formula": "Nb4Ir5Sb5", "space_group": "I-4", "share_of_atoms": 0.458, "formation_energy_eV_per_atom": -0.618, "structure_is_from": "OQMD"}, {"formula": "Nb3Ir", "space_group": "Pm-3n", "share_of_atoms": 0.036, "formation_energy_eV_per_atom": -0.487, "structure_is_from": "the Materials Project"}, {"formula": "Nb5Ga2Sb", "space_group": "I4/mcm", "share_of_atoms": 0.024, "formation_energy_eV_per_atom": -0.432, "structure_is_from": "Alexandria"}], "energy_above_that_mixture_meV_per_atom": -67}, "structure": {"cell": {"a": 6.107, "c": 12.198}, "sites": [["Nb", "8c", 0, 0, 0.2445], ["Ir", "8d", 0.2458, 0.25, 0.125], ["Ga", "4a", 0, 0, 0], ["Sb", "4b", 0, 0, 0.5]], "relaxed_in": "r²SCAN", "before_relaxation": {"source": "a calculated one from the Open Quantum Materials Database", "space_group": "I-42d", "cell": {"a": 6.144, "c": 12.271}, "sites": [["Nb", "8c", 0, 0, 0.2446], ["Ir", "8d", 0.246, 0.25, 0.125], ["Ga", "4a", 0, 0, 0], ["Sb", "4b", 0, 0, 0.5]]}}, "notes_on_the_results": {"notes": ["With a gap as narrow as this crystal's, r²SCAN can put the wrong valley lowest, as it does in Ge.", "The formation energy is relative to bcc Nb, fcc Ir, α-Ga and rhombohedral Sb.", "The relaxed crystal is itself among the listed phases, one from OQMD.", "No moments survive from a start with parallel spins.", "The band gap is direct, at Γ.", "Spin–orbit coupling changes the gap little, and narrows the direct gaps little on average, so the bands are taken not to be inverted by it."]}, "run_times": {"relaxation_and_ground_state": ["The learned potential PET-MAD, first guess at the structure, which DFT may not use (12 atoms): 13 s on 4 vCPUs (AMD EPYC).", "r²SCAN single point, 4 runs (12 atoms): from 10 s (75 k-points) to 23 s (6×6×6 k-mesh) on 4 vCPUs (AMD EPYC), summing to 73 s.", "r²SCAN relaxation (12 atoms, 75 k-points, 6 steps): 34 s on 4 vCPUs (AMD EPYC).", "r²SCAN single point with band energies, 2 runs (12 atoms, 5×5×5 k-mesh): 15 s (bands at 3 k-points) and 19 s (bands at 70 k-points) on 4 vCPUs (AMD EPYC).", "r²SCAN+SOC single point with band energies, 2 runs (12 atoms, 75 k-points): 16 s (bands at 7 k-points) and 22 s (with a search for the band edges over many further k-points) on 16 vCPUs (AMD EPYC).", "Together these used 20 vCPU-minutes."]}}